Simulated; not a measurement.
{"fragment": "cyclo[CCCHCHCH]", "formula": "C5H3", "face": "CoSi₂(111)", "about": "Part of a network of reactions for the thermal atomic layer deposition of CoSi2 on itself. The slab was cut from the crystal at rev-vdW-DF2's lattice (a = 5.349 Å), and is 10.7 Å thick, with its lowest 50% of atoms held and Si outermost. In rev-vdW-DF2 it had the lowest surface energy of 18 endings of 9 low-index faces that aren't polar, each in its smallest cell, at chemical potentials midway between those of the film's equilibria with its two neighbouring solids. In rev-vdW-DF2's tests of this slab with Cl, CO and an adatom, a finer k-mesh than the energies' moved an energy of adsorption by up to 0.02 eV (1.6%), a wider cell (where the site was the same) by 0.01 eV (1.2%), and more held layers by 0.09 eV (7.5%), where the percentages are of those energies' mean size.", "method": "Plane-wave PAW DFT. rev-vdW-DF2 made the structures and vibrations, from starts that learned potentials proposed, and r²SCAN+rVV10, optB88-vdW and RPBE are single points on those structures. optB88-vdW is close kin to rev-vdW-DF2, so their agreement shows little, and RPBE has no dispersion, so it binds large fragments too weakly. A star marks what is adsorbed. Each fragment is alone in its cell on a clean face, where a film that grows is crowded and rough. Energies are electronic, with no zero-point energy unless they say so. The slab is Co36Si72, with its lowest 54 atoms held, in a cell of 1.12 nm² by 27.5 Å, with a dipole correction. Its k-mesh is 2×2 shifted for structures and 3×3 shifted for energies, which are extrapolated from a Gaussian smearing of 0.2 eV. Each energy had a search for lower electronic states. rev-vdW-DF2's also tested for a magnet, and the other methods have spin only where it found one. Free molecules and solids were relaxed in rev-vdW-DF2 too, in cells and meshes of their own, and each method has one cutoff for them and the slab. Atoms count as bonded within 1.22 times the sum of their covalent radii plus 0.1 Å, and hollows of different stacking aren't told apart. Wavenumbers are with the slab held still, so by the reduced mass the stretch of a bond to one of its atoms is too low, by up to about half where that atom is much the lighter.", "search": "The learned potential PET-MAD relaxed 112 starts, which were made by docking it at random sites. It then tried 96 changes to the lowest. Another learned potential relaxed 144 more starts. DFT relaxed 3 of the proposed structures.", "known_errors": ["Against 9 binding energies of H, O and small molecules on Ru, Rh and Ir, derived from measurements, the mean absolute error was 0.33 eV (29% of the mean size) in rev-vdW-DF2, 0.49 (43%) in r²SCAN+rVV10, 0.33 (29%) in optB88-vdW and 0.29 (25%) in RPBE. In rev-vdW-DF2, all of them were too strong. RPBE's error is mostly that of NH₃ and two alkanes, which it binds too weakly or not at all. In rev-vdW-DF2, 7 differences between them of over 0.2 eV (0.61 on average) were 25% off, and 100% had the right sign. So rev-vdW-DF2 missed our pass mark (0.2 eV and 25%, with differences under 50% off and 85% right in sign). Trends between faces are barely tested. No measured case had a halogen, a precursor or a large ligand, or was on Mo or a compound.", "A random 75 early fragments were searched again, about three times as hard and from another seed. In rev-vdW-DF2 that found a state over 0.1 eV lower (3% of a mean formation energy) in 6 of them, by at most 0.8 eV. The larger ones among them had had about 50 to 65 starts on PET-MAD, where later ones have 112."], "first_starts_that_became_something_else_on_PET-MAD": {"cyclo[CCCCHCH]* + H*": 2, "CHCHCHCC*": 1, "[C]1[C]2[CH][CH][CH]12*": 1}, "formation_energy_eV": {"reaction": "5 CH4(g) → cyclo[CCCHCHCH]* + 8.5 H2(g)", "rev-vdW-DF2": 6.08, "r²SCAN+rVV10": 6.77, "optB88-vdW": 6.08, "RPBE": 7.52, "range": "1.44 eV, 22% of their mean size (0.69 eV without RPBE)", "signs": "agree"}, "in_rev-vdW-DF2": {"bonded": "C to 1 Si (×2); C to 1 Co and 1 Si", "bonds_to_the_slab_Å": {"C1–Si(s)": [1.87], "C2–Si(s)": [1.92], "C2–Co(s)": [2.05], "C3–Si(s)": [2.13]}, "own_bonds_Å": {"C1–C2": 1.45, "C2–C3": 1.5, "C3–H4": 1.09, "C3–C5": 1.45, "C5–H6": 1.09, "C1–C7": 1.44, "C5–C7": 1.38, "C7–H8": 1.09}, "bader_charge_e": -1.75, "bader_charges_e": {"C1": -0.71, "C2": -0.75, "C3": -0.36, "H4": 0.05, "C5": -0.04, "H6": 0.05, "C7": -0.03, "H8": 0.04}, "work_function_eV": {"clean": 5.15, "with_it": 4.75}, "d_band_centre_of_the_bonded_atoms_when_clean_eV": -1.26, "largest_move_of_a_slab_atom_Å": 0.19, "poses_and_their_eV_above_it_on_the_structures_mesh": [["C to 1 Si (×2); C to 1 Co and 1 Si", 0.0], ["C to 1 Co and 1 Si (×2)", 0.15]], "structure_Å": "C1 0.00 0.00 1.41; C2 0.42 -1.38 1.20; C3 -0.62 -2.20 1.90; H4 -0.46 -3.23 2.21; C5 -1.42 -1.28 2.69; H6 -2.23 -1.58 3.35; C7 -1.08 0.02 2.35; H8 -1.59 0.92 2.68; Si(s) 0.14 1.27 0.05; Co(s) -0.05 -0.97 -0.75; Si(s) 1.89 -2.04 0.16; Si(s) -1.80 -2.23 0.12"}, "run_times": ["a search for a fragment's poses with the learned potential PET-MAD (116 atoms): 1,027 s on 16 vCPUs (AMD EPYC).", "relaxations with a learned potential, and not DFT (116 atoms): 22 s on one shared H100.", "rev-vdW-DF2 relaxation of a slab, 4 runs (108 to 116 atoms): 32 to 173 s each on 16 vCPUs (AMD EPYC).", "rev-vdW-DF2 single point on a slab, with a search for lower electronic states, 3 runs (108 to 116 atoms): 19 to 442 s each on 16 vCPUs (AMD EPYC).", "r²SCAN+rVV10 single point on a slab, with a search for lower electronic states, 2 runs (108 to 116 atoms): 115 to 238 s each on 16 vCPUs (AMD EPYC).", "optB88-vdW single point on a slab, with a search for lower electronic states, 2 runs (108 to 116 atoms): 45 to 78 s each on 16 vCPUs (AMD EPYC).", "RPBE single point on a slab, with a search for lower electronic states, 2 runs (108 to 116 atoms): 34 to 38 s each on 16 vCPUs (AMD EPYC).", "rev-vdW-DF2 force constants of an adsorbate by finite differences in the DFT code, 2 runs (116 atoms): 460 to 537 s each on 16 vCPUs (AMD EPYC)."]}